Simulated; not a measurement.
{"formula": "Cu2Al2TeS3", "space_group": "C2", "property": "point defect", "of": {"defect": "F on S's site", "site": ["S", "4c", 0.25, 0.2785, 0.7402]}, "method": {"name": "r²SCAN supercell at one k-point, searched from several starting structures in PBEsol, corrected for its size, and set against HSE06's band edges", "program": "VASP 6.6.1, with our DFT code for the band edges and the permittivity, and pydefect 0.10.1 for the correction"}, "notes": ["Charges from +1 to −1 were calculated, in a supercell of 48 atoms whose images lie 10.2 Å apart. There, at one mean-value k-point, away from Γ, VASP relaxed twelve defect structures with PBEsol, and then, with r²SCAN, the best at each charge that the defect held. A relaxation stops, often at its first step in the second functional, once it is predicted to gain under 4 meV more in the first or 8 meV in the second, and that gain is counted. One that runs out of steps may have up to 50 meV left. The size correction (after Kumagai and Oba) uses a static permittivity of 8.5 to 9.1 by axis. Of two sites it is on the one that is lowest at a charge of +1, by 0.16 eV in PBEsol. Its other charges were started only there, and on another site its levels may differ.", "F₂ is taken as no richer than at 1000 K and 1 bar, and all else is at 0 K.", "Only the nearest neighbours are listed, so longer bonds may be left out.", "The remaining notes are on the crystal's structure and ground state.", "r²SCAN puts Cu's and Ag's filled d levels too high, so such a compound's gap is typically 0.6 to 1.1 eV too narrow, and can close."], "caution": "Some of these results are doubtful; see the notes after them.", "values": {"host_band_gap_eV": 2.38, "stable_charges": [1, -1], "transition_levels": [{"charges": "+1/-1", "above_valence_band_eV": 1.83, "below_conduction_band_eV": 0.55}], "formation_energy_with_fermi_level_at_valence_band_top_eV": {"+1": 0.55, "0": 2.48, "-1": 4.2}, "formation_energy_with_fermi_level_in_mid_gap_eV": 1.74, "growth_for_these_energies": {"favours_the_defect": "most", "chemical_potentials_from_elements_at_0_K_eV": {"F": -4.84, "S": -1.47}, "in_equilibrium_with": ["the phases into which the crystal would decompose, in its place", "elemental Cu", "solid CuAlS₂ from the Materials Project", "solid AlF₃ from the Materials Project", "solid CuAl₅S₈ from the Materials Project"]}, "capture_of_a_carrier": {"charge_before": -1, "captures": "hole", "zero_phonon_line_eV": 1.72, "relaxation_energy_eV": 0.33, "mean_phonon_energy_meV": 27, "huang_rhys_factor": 12.1, "classical_barrier_to_nonradiative_capture_eV": 1.5, "emission_peak_if_radiative_eV": 1.4, "emission_width_at_300_K_eV": 0.32}}, "structure": {"cell": {"a": 12.073, "b": 5.477, "c": 5.485, "beta": 116.09}, "sites": [["Cu", "4c", 0.1373, 0, 0.8612], ["Al", "4c", 0.1321, 0.5441, 0.4006], ["Te", "2a", 0, 0.2658, 0], ["S", "2b", 0, 0.7727, 0.5], ["S", "4c", 0.25, 0.2785, 0.7402]], "relaxed_in": "r²SCAN", "starting_structure": "a calculated one from the Open Quantum Materials Database"}, "ground_state": {"method": "r²SCAN", "program": "our DFT code", "energy_above_hull_meV_per_atom": 46, "magnetic_order": "none"}, "notes_on_the_results": {"notes": ["Aligned by the mean electrostatic potential, HSE06's valence-band top lies 0.73 eV below r²SCAN's, and its conduction-band bottom 0.03 eV above r²SCAN's, whose gap is 1.63 eV with the supercell's settings. These values leave out spin–orbit coupling, which hardly changes the ground state's gap. Unless it is said below, a deep level stays put while those edges move, so its depth changes by that edge's shift.", "The level (+1/−1) takes more than one electron at once (negative U), and there the charge 0 lies 0.11 eV higher.", "At a charge of +1, it has 2 Al at 1.85 to 1.87 Å, where S had 2 Al at 2.29 Å and 2 Cu at 2.33 Å (of which 2 Cu are now 3.71 to 3.76 Å away), and lies 0.9 Å off the site, and 2 Cu atoms have moved 0.7 to 0.8 Å away from the defect's site. At a charge of −1, it has 1 Al at 1.69 Å, where S had 2 Al at 2.29 Å and 2 Cu at 2.33 Å (of which 2 Cu are now 2.73 to 3.11 Å away and 1 Al is now 2.74 Å away), and lies 0.9 Å off the site, and one Cu atom has moved 1.3 Å off its site.", "These energies put the crystal 46 meV per atom above its competing phases of other formulas, so it is taken as level with them, which narrows the chemical potentials' range or fixes them.", "At a charge of −1 the defect can capture a hole from the valence-band top, which frees 1.72 eV. The atoms then move, by 5.3 amu^½ Å in mass-weighted distance, and give 0.33 eV to phonons, so the emission peaks at 1.40 eV. Of that relaxation, 0.06 eV is the correction for the cell's size, mostly for the ions' polarisation beyond it. The motion and its forces are only those within the cell. By the forces that set off that motion, the phonons' mean energy is 27 meV, and so the Huang–Rhys factor is 12. That makes the band 0.22 eV wide at half its height in the cold, and 0.32 eV at 300 K. The two states' parabolas cross 1.5 eV up, which is the classical barrier to capture without light. Any error in HSE06's gap passes into these energies. This capture is at the level (0/−1), 1.72 eV above the valence-band top and 0.66 eV below the conduction-band bottom. That isn't among the levels above, since the state at a charge of 0 misses being stable by 0.11 eV where it comes nearest. In that state, with one unpaired electron and 61% of the atoms' spin on two Cu, one Al and one S, it has 2 Al at 1.75 to 2.03 Å, where S had 2 Al at 2.29 Å and 2 Cu at 2.33 Å (of which 2 Cu are now 3.02 to 3.59 Å away), and lies 1.0 Å off the site, and one Cu atom has moved 1.4 Å off its site. Stiff modes rule the phonons' mean energy, so the Huang–Rhys factor is a lower bound. In our tests in GaN, this method's emission peaks were 0.15 to 0.9 eV too low."], "on_the_method": {"known_error": "Twenty donors' levels were 0.15 eV from measured ones on average, but the seven deeper than 0.1 eV were 0.4 off and the worst 1.4; formation energies were 0.5 eV off for Schottky and Frenkel pairs, nearly all in halides, and a like calculation of neutral oxygen vacancies was 0.8 eV off."}}, "run_times": {"this_property": ["Our DFT code, r²SCAN single point (8 atoms, 60 k-points): 9 s on 4 vCPUs (AMD EPYC).", "Our DFT code, HSE06 single point with band energies (8 atoms, 60 k-points, bands at 4 k-points): 75 s on 16 vCPUs (AMD EPYC).", "Our DFT code, r²SCAN single point with band energies (8 atoms, 128 k-points, bands at 4 k-points): 7 s on 4 vCPUs (AMD EPYC).", "Our DFT code, r²SCAN DFPT Γ-point phonons, permittivity and Born charges with their ground state (8 atoms, 96 k-points, further k-points of its own for the field's response): 49 s on 16 vCPUs (AMD EPYC).", "pydefect, finite-size charge corrections, 16 runs: 1 to 3 s each on 4 vCPUs, summing to 32 s.", "Its runs, timed or not, include those on the perfect crystal, and any on an element, but not those behind its hull of competing phases."]}}